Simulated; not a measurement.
{"formula": "Cs2SrCaSb2", "space_group": "P-4m2", "property": "effective masses", "method": {"name": "r²SCAN+rVV10 without spin–orbit coupling or phonons, as the bare bands' conductivity masses, averaged over each edge's carriers at 300 K", "program": "The DFT code and BoltzTraP2 26.3.1", "known_error": "We have no test on bands as narrow as its holes', whose masses depend strongly on the functional, and whose real carriers often hop as small polarons, while in our tests the electrons' masses of 12 semiconductors were 8% off HSE06's."}, "notes": ["A carrier's mass is the harmonic mean over directions.", "The distance to the next band is the least at one k-point, among the states within 0.1 eV of the edge.", "Spin–orbit coupling on its heavy atoms can change the masses markedly.", "Spin–orbit coupling splits a degenerate valence top, and can make the holes' density-of-states mass lighter.", "The remaining notes are on the crystal's structure and ground state.", "The gap in r²SCAN+rVV10 is typically 20 to 30% too narrow, by our tests."], "values": {"electron_mass_mₑ": 0.33, "electron_masses_by_direction_mₑ": {"in the ab plane": 0.29, "along c": 0.45}, "electron_density_of_states_mass_mₑ": 0.31, "effective_density_of_conduction_states_at_300_K_per_cm3": 4.4e+18, "conduction_bottom_at": "Γ", "distance_to_the_next_conduction_band_eV": 0.13, "hole_mass_mₑ": 3.7, "hole_masses_by_direction_mₑ": {"in the ab plane": 7.1, "along c": 1.9}, "hole_density_of_states_mass_mₑ": 7.5, "effective_density_of_valence_states_at_300_K_per_cm3": 5.2e+20, "valence_top_at": "M", "distance_to_the_next_valence_band_eV": 0.0}, "structure": {"cell": {"a": 5.542, "c": 8.771}, "sites": [["Cs", "2g", 0, 0.5, 0.3679], ["Sr", "1a", 0, 0, 0], ["Ca", "1b", 0.5, 0.5, 0], ["Sb", "2g", 0, 0.5, 0.8078]], "relaxed_in": "r²SCAN+rVV10", "starting_structure": "a calculated one from the Open Quantum Materials Database"}, "ground_state": {"method": "r²SCAN+rVV10", "program": "dft", "energy_above_hull_meV_per_atom": 10, "magnetic_order": "none"}, "notes_on_the_results": {"notes": ["Two bands meet at the valence top, to within 5 meV."]}, "run_times": {"this_property": ["r²SCAN+rVV10 single point with band energies, 2 runs (6 atoms, 36 k-points): 15 s (bands at 30 k-points) and 23 s (bands at 46 k-points) on 4 vCPUs (Intel Xeon).", "r²SCAN+rVV10 single point with band energies, 4 runs (6 atoms, 36 k-points): from 6 s (bands at 161 k-points) to 21 s (bands at 320 k-points) on 16 vCPUs, summing to 54 s.", "BoltzTraP2, band interpolation and Boltzmann transport (6 atoms, 7 bands, 453 irreducible k-points): 9 s on 4 vCPUs (Intel Xeon).", "Together these used 18 vCPU-minutes."]}}